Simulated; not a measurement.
{"formula": "BaCa2Au2", "space_group": "Cmc2_1", "property": "plasma frequency and Fermi velocity", "method": {"name": "r²SCAN", "program": "The DFT code and BoltzTraP2 26.3.1", "known_error": "In our tests on 28 metals, its plasma frequencies missed the measured ones by 13% in the median and were mostly too high, most of all in the magnets Fe and FeSn, at 1.7 and 2.6 times the measured."}, "notes": ["BoltzTraP2 interpolated the bands from 816 irreducible k-points. The sums over the Fermi surface are at 300 K, without spin–orbit coupling. The plasma frequency is Drude's, unscreened. All electrons are taken to have one mean free path λ, which isn't calculated. Correlations that make electrons heavier are left out."], "structure": {"cell": {"a": 4.383, "b": 14.89, "c": 9.703}, "sites": [["Ba", "4a", 0, 0.0996, 0], ["Ca", "4a", 0, 0.1803, 0.369], ["Ca", "4a", 0, 0.3895, 0.1474], ["Au", "4a", 0, 0.2494, 0.6715], ["Au", "4a", 0, 0.4549, 0.8442]], "relaxed_in": "r²SCAN", "starting_structure": "a calculated one from the Alexandria database"}, "values": {"plasma_frequency_eV": 2.43, "rms_fermi_velocity_1e5_m_per_s": 3.25, "resistivity_times_mean_free_path_1e-16_ohm_m2": 30.3, "lowest_plasma_frequency_eV": 2.14, "highest_plasma_frequency_eV": 2.66, "resistivity_times_mean_free_path_along_best_axis_1e-16_ohm_m2": 25.4, "resistivity_times_mean_free_path_along_worst_axis_1e-16_ohm_m2": 34.3}, "ground_state": {"method": "r²SCAN", "program": "dft", "energy_above_hull_meV_per_atom": 49, "magnetic_order": "none"}, "notes_on_the_results": {"notes": ["The plasma frequency is 2.66 eV along c, 2.45 along b and 2.14 along a, with a root mean square of 2.43. On their own k-mesh, these sums have 0.67 states per eV and atom at the Fermi level.", "The resistivity times λ is 25.4 × 10⁻¹⁶ Ω m² along c, 32.9 along b and 34.3 along a, with a harmonic mean of 30.3."]}, "run_times": {"this_property": ["r²SCAN single point with band energies, 7 runs (10 atoms, 144 k-points): from 17 s (bands at 66 k-points) to 47 s (bands at 816 k-points) on 16 vCPUs (AMD EPYC), summing to 3.6 min.", "BoltzTraP2, band interpolation and Boltzmann transport, 4 runs (10 atoms, 7 bands): from 3 s (66 irreducible k-points) to 7 s (816 irreducible k-points) on 4 vCPUs (AMD EPYC), summing to 16 s.", "Together these used 59 vCPU-minutes."]}}